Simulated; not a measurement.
{"formula": "BaAgF5", "space_group": "C2/c", "property": "effective masses", "method": {"name": "r²SCAN without spin–orbit coupling or phonons, as the bare bands' conductivity masses, averaged over each edge's carriers at 300 K", "program": "The DFT code and BoltzTraP2 26.3.1"}, "notes": ["A carrier's mass is the harmonic mean over directions.", "The distance to the next band is the least at one k-point, among the states within 0.1 eV of the edge.", "Values are capped at 50 mₑ. A heavier mass is only rough, and the interpolation's noise can make it far too light.", "Coordinates of k are in the reciprocal axes of the conventional cell.", "The remaining notes are on the crystal's structure and ground state.", "In our tests on oxides and fluorides of Cu or Ag that is beyond divalent, the gap in r²SCAN was typically 45 to 65% narrower than HSE06's, which may itself be too wide."], "caution": "Some of these results are doubtful; see the notes after them.", "structure": {"cell": {"a": 8.69, "b": 5.386, "c": 9.977, "beta": 113.69}, "sites": [["Ag", "4a", 0, 0, 0], ["Ba", "4e", 0, 0.471, 0.25], ["F", "4e", 0, 0.9672, 0.25], ["F", "8f", 0.1255, 0.3075, 0.5512], ["F", "8f", 0.1952, 0.1926, 0.1189]], "relaxed_in": "r²SCAN", "starting_structure": "a calculated one from the Alexandria database"}, "values": {"electron_mass_mₑ": 7.5, "electron_masses_by_direction_mₑ": {"along b": 3.4, "at 12° from the normal to the bc plane": 10, "at 12° from c": "over 50"}, "electron_density_of_states_mass_mₑ": 13, "effective_density_of_conduction_states_at_300_K_per_cm3": 1.2e+21, "conduction_bottom_at": "near k = (0, 0.51, 0)", "distance_to_the_next_conduction_band_eV": 0.0, "hole_mass_mₑ": 1.7, "hole_masses_by_direction_mₑ": {"along c": 0.58, "along b": "over 50", "normal to the bc plane": "over 50"}, "hole_density_of_states_mass_mₑ": 12, "effective_density_of_valence_states_at_300_K_per_cm3": 1.1e+21, "valence_top_at": "zone-boundary point k = (1, 0, 0)", "distance_to_the_next_valence_band_eV": 0.93}, "ground_state": {"method": "r²SCAN", "program": "dft", "energy_above_hull_meV_per_atom": 35, "magnetic_order": "none"}, "notes_on_the_results": {"notes": ["Electrons, whose edge lies at a point near k = (0, 0.51, 0): 3.40 mₑ along b, 10.1 at 12° from the normal to the bc plane and 210 at 12° from c, with a harmonic mean of 7.54. Their density-of-states mass, with all bands and valleys, is 13.3 mₑ. At the edge's own wavevector, the next band lies 0.08 eV higher. Among the states within 0.1 eV of the edge, that vertical distance falls to zero.", "The valence band comes within 0.02 eV of its top at a point near k = (0, 0.51, 0) too.", "Holes, whose edge lies at the zone-boundary point k = (1, 0, 0): 0.58 mₑ along c, 120 along b and 130 normal to the bc plane, with a harmonic mean of 1.74. Their band comes within 0.02 eV of that edge at a point near k = (0, 0.51, 0), where the gap counts as direct. Their density-of-states mass, with all bands and valleys, is 12.3 mₑ. At the edge's own wavevector, the next band lies 1.11 eV lower. Among the states within 0.1 eV of the edge, that vertical distance falls to about 0.93 eV.", "The gap of these bands, 0.62 eV, is well under HSE06's with spin–orbit coupling, 2.09, so their edges may be other states than the real ones, or have other shapes.", "The remaining notes are on the crystal's structure and ground state.", "Another structure of this formula, one built by analogy with a form of BaYF₅, in space group P-1, lies 28 meV per atom below the crystal."], "on_the_method": {"known_error": "We have no test on bands as narrow as its electrons', whose masses depend strongly on the functional, and whose real carriers often hop as small polarons."}}, "run_times": {"this_property": ["r²SCAN single point with band energies, 5 runs (14 atoms, 108 k-points): from 11 s (bands at 263 k-points) to 15 s (bands at 320 k-points) on 16 vCPUs (AMD EPYC), summing to 65 s.", "r²SCAN single point with band energies (14 atoms, 108 k-points, bands at 1 k-point): 12 s on 4 vCPUs (AMD EPYC).", "BoltzTraP2, band interpolation and Boltzmann transport (14 atoms, 3 bands, 599 irreducible k-points): 7 s on 4 vCPUs (AMD EPYC).", "Together these used 19 vCPU-minutes."]}}